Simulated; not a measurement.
{"formula": "BaSr2CrO5", "space_group": "I4/mcm", "property": "electronic permittivity and Born charges", "method": {"name": "HSE06 perturbation theory, with the ions held, on the structure from r²SCAN+U (U = 1 eV on Cr), in its magnetic order", "program": "dft", "known_error": "In our tests of HSE06 on 15 magnetic insulators, beside four in which it gave no value or didn't finish, the electronic permittivity was typically 6% from the measured one, and no crystal's mean error was much over 10%, except in two compounds of Eu, whose values were 20 and 51% too high."}, "notes": ["The indices and the reflectance, at normal incidence, hold well below the gap and above the vibrations, and the polarisability is by Clausius and Mossotti's relation. A single permittivity is a mean over directions, and the single index and the reflectance follow from the mean electronic permittivity. The principal indices are listed lowest first, and the birefringence is their spread.", "Tensors have x along a and y in the plane of a and b, and a Born tensor is that of the atom at its site's listed position, with a row for each direction of the field. An element's sites are numbered in the structure's order.", "The structure's stability wasn't tested in HSE06.", "The remaining notes are on the crystal's structure and ground state.", "In our tests on oxides, the gap in r²SCAN with a U missed measured ones by 0.5 eV on average, and was about as often too wide as too narrow.", "r²SCAN+U can choose the wrong magnetic order, or give one to a crystal that really has none."], "caution": "The crystal's structure or ground state is in some doubt; see the notes after the results.", "values": {"electronic_permittivity": 3.76, "refractive_index": 1.94, "principal_refractive_indices": [1.913, 1.913, 1.993], "birefringence": 0.081, "reflectance_below_the_gap": 0.102, "electronic_polarisability_Å3_per_formula_unit": 15.9, "electronic_permittivity_tensor": [[3.66, 0, 0], [0, 3.66, 0], [0, 0, 3.97]], "born_charges_e": [{"site": "Ba", "mean": 2.67, "tensor": [[2.71, 0, 0], [0, 2.71, 0], [0, 0, 2.59]]}, {"site": "Sr", "mean": 2.64, "tensor": [[2.56, 0.12, 0], [0.12, 2.56, 0], [0, 0, 2.79]]}, {"site": "Cr", "mean": 3.54, "tensor": [[3.08, 0, 0], [0, 3.08, 0], [0, 0, 4.47]]}, {"site": "O1", "mean": -2.53, "tensor": [[-2.43, 0.32, 0], [-0.32, -2.43, 0], [0, 0, -2.73]]}, {"site": "O2", "mean": -2.24, "tensor": [[-2.12, -0.43, -0.6], [-0.43, -2.12, -0.6], [-0.67, -0.67, -2.48]]}]}, "structure": {"cell": {"a": 7.003, "c": 11.361}, "sites": [["Ba", "4a", 0, 0, 0.25], ["Sr", "8h", 0.1812, 0.6812, 0], ["Cr", "4b", 0, 0.5, 0.25], ["O", "4c", 0, 0, 0], ["O", "16l", 0.1371, 0.6371, 0.3493]], "relaxed_in": "r²SCAN+U (U = 1 eV on Cr)", "starting_structure": "a calculated one from the Alexandria database"}, "ground_state": {"method": "r²SCAN+U", "program": "dft", "energy_above_hull_meV_per_atom": 0, "magnetic_order": "antiferromagnetic", "kind_of_order_is_decided_in_this_method": false}, "notes_on_the_results": {"notes": ["The remaining notes are on the crystal's structure and ground state.", "The magnetic order is undecided, since the lowest states are too close to rank with confidence.", "The gap depends on the order: in r²SCAN+U and on the same k-points, another state, with a net moment of 2.0 μB per formula unit, has a gap that is 0.34 eV narrower."]}, "run_times": {"this_property": ["HSE06 single point (18 atoms, 16 k-points, spin-polarised): 75 s on 16 vCPUs (AMD EPYC).", "HSE06 DFPT permittivity and Born charges with their ground state (18 atoms, 16 k-points, further k-points of its own for the field's response, spin-polarised): 2.9 min on 32 vCPUs (AMD EPYC).", "Together these used 1.9 vCPU-hours."]}}